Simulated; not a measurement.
{"formula": "Sr4MnTiO8", "space_group": "Cmmm", "property": "vacancy", "of": {"defect": "O vacancy", "site": ["O", "8o", 0.2466, 0, 0.2461], "charge": 0}, "method": {"name": "r²SCAN+U (U = 1.7 eV on Mn and 1.4 eV on Ti) supercell, relaxed in a fixed cell", "program": "dft", "known_error": ""}, "notes": ["It is in an antiferromagnetic supercell of 84 atoms that repeats every 10.3 Å.", "With a U, the energy of elemental O has a shift that is fitted to measured formation enthalpies.", "In the compound the chemical potential of O is at most its element's, and wherever it is lower, the vacancy costs less by as much.", "Only the neutral defect was calculated, though in a crystal with a gap a charged one may cost less.", "An element's sites are numbered in the order in which the structure lists them.", "The remaining notes are on the crystal's structure and ground state.", "In our tests on oxides, the gap in r²SCAN with a U missed measured ones by 0.5 eV on average, and was about as often too wide as too narrow.", "r²SCAN+U can choose the wrong magnetic order, or give one to a crystal that really has none."], "structure": {"cell": {"a": 5.424, "b": 12.557, "c": 5.423}, "sites": [["Sr", "4i", 0, 0.3544, 0], ["Sr", "4j", 0, 0.1445, 0.5], ["Mn", "2a", 0, 0, 0], ["Ti", "2c", 0.5, 0, 0.5], ["O", "4i", 0, 0.1553, 0], ["O", "4j", 0, 0.342, 0.5], ["O", "8o", 0.2466, 0, 0.2461]], "relaxed_in": "r²SCAN+U (U = 1.7 eV on Mn and 1.4 eV on Ti)", "starting_structure": "a calculated one, made by putting other elements into a structure from the Materials Project or the Crystallography Open Database and relaxing it with the learned potential PET-OMat"}, "values": {"formation_energy_with_its_atom_put_in_its_element_eV": 3.67, "element_as": "O₂'s fitted energy", "change_of_net_moment_muB": 2.0}, "ground_state": {"method": "r²SCAN+U", "program": "dft", "energy_above_hull_meV_per_atom": 0, "magnetic_order": "antiferromagnetic"}, "notes_on_the_results": {"notes": ["Of the sites that DFT relaxed, the cheapest is O3.", "Relaxing moves the nearest atoms: 1 Mn by 0.02 Å inwards; 1 Ti by 0.05 Å outwards. The distances that shorten by 0.4 Å or more, to under 3.6 Å, are 2 O–O from 3.84 to 3.39 Å.", "The crystal's gap in r²SCAN+U is 2.13 eV, and the vacancy leaves 1.0 electrons in it, about 0.4 eV above the valence band, and 1.0 electrons in it, about 1.4 eV above the valence band.", "Taken as a simple anion's, the vacancy frees two electrons. A U can hold them on single atoms, so relaxations were started with them on chosen atoms, and with none chosen. In the lowest, they go mainly to 1 Mn at 1.9 Å and 1 Mn at 5.8 Å from the empty site. The moment within those atoms' spheres is 3.1 to 3.3 μB, against 2.6 in the crystal. Of the three starts, one ended in that state. The start on 1 Mn at 1.9 Å and 1 Mn at 4.3 Å ended with them on 1 Mn at 1.9 Å and 1 Mn at 4.3 Å, 0.05 eV higher, and with a net moment of 0.0 μB in the cell against the lowest's 2.0. The start on 2 Mn at 4.3 Å ended with them on 1 Mn at 1.9 Å and 1 Mn at 4.3 Å, at about the same energy, and with a net moment of 0.0 μB in the cell against the lowest's 2.0. Other placements may be lower.", "One O lies 6.8 Å away, about as far as the supercell reaches, yet its bond to one Mn, which is 5.8 Å from the defect, goes from 1.89 to 2.01 Å. So the distortion may be that of the defect and its copies together, and a lone one's may differ. A learned potential (PET-OMat) gave DFT its first guesses, and found no other low minimum by pushing the atoms around this vacancy. Also relaxed: O1, 0.39 eV higher (its largest move is O's 0.18 Å and its highest filled level lies about 1.5 eV above the valence band); O2, 0.81 eV higher (its largest move is O's 0.65 Å and its highest filled level lies about 1.2 eV above the valence band)."]}, "run_times": {"this_property": ["The learned potential PET-OMat, relaxations of a supercell with a vacancy (83 atoms, 3 defect positions): 47 s on 16 vCPUs (AMD EPYC).", "r²SCAN+U single point, 5 runs (spin-polarised): from 15 s (28 atoms, 54 k-points) to 2.6 min (83 atoms, 18 k-points) on 16 vCPUs, summing to 5.6 min.", "r²SCAN+U single point (28 atoms, 18 k-points, spin-polarised): 28 s on 4 vCPUs (AMD EPYC).", "r²SCAN+U relaxation in a fixed cell, 7 runs (6 k-points, spin-polarised): from 82 s (84 atoms, 6 steps) to 3.0 min (83 atoms, 14 steps) on 16 vCPUs, summing to 14 min.", "Together these used 5.4 vCPU-hours.", "Its runs, timed or not, include those on the perfect crystal, but not any shared ones behind its element's energy."]}}